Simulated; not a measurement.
{"formula": "Na3Eu(CO3)3", "space_group": "Ama2", "property": "phonon spectrum", "method": {"name": "harmonic phonons by finite displacements in r²SCAN", "program": "The DFT code for the forces and phonopy 4.13 for the dynamical matrices, with our own scripts for the force constants, their interpolation and the sums", "known_error": "In our tests of r²SCAN on magnetic insulators, mostly with a U, the highest optical frequency at Γ, without any longitudinal shift, was typically 1% from the measured one and at worst 35% (17 crystals), and the entropy, which lacks the spins' part, up to 22% too low (4). Those tests had phonopy's usual interpolation, and not this one, which hasn't been tested against measurement. It's least sure for the softest sound waves, which it can make too stiff or too soft, and so for the displacements, above all in layers, chains or molecules."}, "notes": ["The force constants are from frozen waves at 6 distinct wavevectors, on a superlattice that is at least 13 Å across.", "Its magnetic state has less symmetry than its space group, as has any distortion that comes with it, which can split modes, and where it makes two kinds of one named point, the softer is listed.", "The LO–TO splitting is from Born charges and ε∞ found by perturbation theory with PBEsol+U, on the crystal as relaxed in PBEsol+U, with a U of 8.8 eV on Eu, so the longitudinal modes and the highest frequency are less sure than the rest.", "The optical frequencies at Γ are without the shift of the longitudinal modes.", "The sums over the modes are given whether or not the crystal survives to each temperature, and leave out anharmonicity, thermal expansion and the spins' part.", "An instability between the calculated wavevectors could be missed, as could a weak one to a uniform strain.", "The Debye temperature is that of a Debye spectrum with the same mean frequency, and can lie far from the usual one, which rests on the sound waves.", "Wavevectors q are in the reciprocal axes of the conventional cell. After ≡ comes the shortest equivalent one.", "The remaining notes are on the crystal's structure and ground state.", "r²SCAN puts Eu's filled 4f levels too high, which narrows the gap of a compound of divalent Eu or closes it, and its volume can be 5% too small. It also binds trivalent Eu too weakly, by about 0.6 eV for each Eu atom beyond its usual error, in our test against measurement.", "Beside the open 4f shell of trivalent Ce, Eu or Yb, the gap in r²SCAN usually opens at the 4f levels, and was 4 to 8 times too narrow in our tests on five oxides.", "r²SCAN can choose the wrong magnetic order, or give one to a crystal that really has none."], "caution": "The crystal's structure or ground state is in some doubt; see the notes after the results.", "values": {"has_imaginary_modes": false, "highest_frequency_cm-1": 1582, "optical_frequencies_at_gamma_cm-1": [74, 75, 76, 79, 89, 111, 113, 120, 124, 129, 129, 131, 138, 140, 146, 148, 149, 151, 153, 157, 159, 161, 165, 170, 173, 176, 178, 181, 183, 185, 188, 197, 201, 203, 206, 208, 210, 214, 220, 221, 226, 231, 233, 237, 242, 244, 250, 251, 259, 262, 275, 278, 282, 298, 301, 310, 338, 673, 677, 683, 683, 685, 690, 713, 717, 722, 722, 729, 732, 838, 842, 845, 846, 852, 853, 1076, 1076, 1083, 1084, 1096, 1096, 1398, 1403, 1414, 1427, 1444, 1451, 1461, 1475, 1482, 1486, 1492, 1555], "highest_longitudinal_frequency_at_gamma_cm-1": 1582, "frequencies_at_zone_boundary_cm-1": {"q = (1/2, 0, 0)": [44, 45, 46, 47, 76, 77, 103, 104, 109, 117, 119, 123, 127, 128, 131, 132, 136, 140, 146, 147, 156, 159, 160, 163, 164, 165, 172, 172, 176, 176, 187, 188, 192, 193, 196, 198, 205, 206, 207, 209, 213, 215, 222, 225, 229, 233, 239, 241, 244, 247, 258, 260, 276, 278, 284, 290, 304, 309, 326, 328, 675, 676, 683, 684, 686, 687, 717, 717, 721, 722, 730, 730, 841, 841, 845, 845, 852, 853, 1076, 1076, 1088, 1089, 1092, 1093, 1400, 1401, 1418, 1436, 1450, 1457, 1460, 1476, 1486, 1489, 1545, 1551], "q = (0, 1/2, 1/2)": [47, 63, 64, 68, 74, 77, 96, 106, 108, 111, 112, 119, 123, 126, 128, 131, 138, 141, 144, 145, 146, 153, 155, 159, 161, 172, 176, 177, 179, 186, 188, 191, 193, 194, 198, 201, 207, 208, 213, 214, 215, 221, 222, 226, 229, 233, 235, 239, 248, 248, 264, 267, 270, 277, 284, 291, 295, 301, 332, 340, 677, 679, 680, 682, 686, 688, 713, 715, 719, 724, 726, 730, 838, 841, 848, 849, 850, 852, 1077, 1077, 1083, 1084, 1096, 1096, 1389, 1407, 1418, 1426, 1446, 1462, 1472, 1476, 1484, 1497, 1518, 1560], "q = (1/2, 1/2, 1/2)": [54, 62, 67, 76, 87, 90, 99, 103, 103, 109, 115, 118, 120, 120, 131, 133, 137, 138, 144, 145, 146, 156, 157, 159, 168, 171, 176, 177, 183, 184, 185, 192, 193, 198, 201, 202, 205, 207, 208, 212, 215, 216, 225, 228, 230, 233, 240, 242, 248, 248, 266, 268, 270, 275, 275, 283, 298, 306, 328, 338, 678, 679, 682, 683, 684, 686, 714, 718, 718, 722, 724, 729, 840, 840, 849, 849, 851, 852, 1076, 1077, 1088, 1088, 1092, 1093, 1392, 1399, 1421, 1434, 1444, 1461, 1471, 1479, 1491, 1499, 1514, 1558], "q = (0, 0, 1) ≡ (0, 1, 0)": [60, 68, 71, 76, 80, 82, 98, 106, 109, 111, 115, 120, 120, 122, 130, 140, 143, 146, 146, 149, 153, 156, 161, 165, 165, 168, 173, 175, 179, 180, 189, 189, 191, 197, 202, 205, 206, 213, 214, 216, 216, 221, 223, 224, 230, 234, 237, 242, 245, 246, 255, 260, 268, 275, 280, 297, 303, 305, 321, 345, 676, 680, 680, 683, 686, 686, 713, 714, 720, 723, 724, 725, 838, 841, 844, 845, 854, 855, 1077, 1078, 1084, 1084, 1094, 1096, 1403, 1406, 1417, 1420, 1436, 1436, 1460, 1493, 1497, 1510, 1540, 1561], "q = (1/2, 0, 1) ≡ (1/2, 1, 0)": [68, 68, 81, 82, 85, 87, 106, 108, 112, 114, 115, 117, 124, 127, 133, 136, 138, 142, 148, 148, 152, 154, 155, 156, 169, 171, 176, 177, 181, 183, 189, 190, 194, 194, 203, 206, 206, 207, 208, 213, 220, 221, 227, 229, 230, 232, 234, 236, 250, 250, 259, 263, 268, 270, 291, 292, 297, 299, 334, 334, 677, 678, 683, 683, 685, 685, 716, 716, 719, 720, 723, 724, 840, 840, 844, 845, 854, 855, 1077, 1077, 1087, 1088, 1091, 1092, 1404, 1404, 1418, 1419, 1437, 1440, 1461, 1476, 1509, 1509, 1546, 1553]}, "dispersion_cm-1": {"(ζ, 0, 0)": {"ζ = 0": [0, 0, 0, 74, 75, 76, 79, 89, 111, 114, 123, 128, 129, 129, 131, 139, 140, "…", 1475, 1486, 1492, 1551, 1562], "ζ = 1/4*": [23, 24, 48, 64, 66, 76, 89, 99, 111, 115, 122, 127, 128, 129, 130, "…", 1476, 1486, 1490, 1548, 1556], "ζ = 1/2": [44, 45, 46, 47, 76, 77, 103, 104, 109, 117, 119, 123, 127, 128, 131, "…", 1476, 1486, 1489, 1545, 1551]}, "(0, ζ, 0)": {"ζ = 0": [0, 0, 0, 74, 75, 76, 79, 89, 111, 113, 120, 124, 129, 129, 131, 138, 140, "…", 1481, 1486, 1486, 1542, 1581], "ζ = 1/2*": [40, 45, 72, 76, 78, 84, 87, 99, 109, 110, 115, 118, 124, 129, 133, "…", 1481, 1490, 1502, 1542, 1573], "ζ = 1": [60, 68, 71, 76, 80, 82, 98, 106, 109, 111, 115, 120, 121, 122, 130, "…", 1493, 1497, 1510, 1540, 1561]}, "(0, 0, ζ)": {"ζ = 0": [0, 0, 0, 74, 75, 77, 79, 89, 111, 113, 120, 124, 129, 129, 133, 138, 141, "…", 1477, 1482, 1492, 1532, 1555], "ζ = 1/2*": [47, 57, 68, 74, 79, 85, 92, 96, 111, 112, 113, 113, 117, 127, 127, "…", 1477, 1492, 1495, 1535, 1544], "ζ = 1": [60, 68, 71, 76, 80, 82, 98, 106, 109, 111, 115, 120, 121, 122, 130, "…", 1493, 1497, 1510, 1540, 1561]}}, "density_of_states": {"bin_width_cm-1": 100, "percent_of_modes": [7, 29, 23, 3, 0, 0, 6, 6, 6, 0, 6, 0, 0, 1, 9, 3]}, "mean_frequency_cm-1": 507, "mean_frequency_by_element_cm-1": {"Na": 181, "Eu": 135, "C": 1001, "O": 492}, "debye_temperature_of_the_mean_frequency_K": 972, "widest_gap_cm-1": 328, "branch_groups": [{"branches": 60, "range_cm-1": [0, 345], "kinetic_energy_percent": {"O": 54, "Na": 30}}, {"branches": 6, "range_cm-1": [673, 690], "kinetic_energy_percent": {"O": 93}}, {"branches": 6, "range_cm-1": [713, 733], "kinetic_energy_percent": {"O": 91}}, {"branches": 6, "range_cm-1": [838, 855], "kinetic_energy_percent": {"C": 78, "O": 22}}, {"branches": 6, "range_cm-1": [1076, 1097], "kinetic_energy_percent": {"O": 99}}, {"branches": 12, "range_cm-1": [1389, 1582], "kinetic_energy_percent": {"C": 72, "O": 28}}], "zero_point_energy_meV_per_atom": 94.2, "vibrational_free_energy_meV_per_atom": {"50 K": 94, "100 K": 92, "200 K": 82, "298 K": 64, "600 K": -21, "1000 K": -183}, "vibrational_entropy_J_per_K_mol_atoms": {"50 K": 1.5, "100 K": 5.8, "200 K": 13.9, "298 K": 20.0, "600 K": 33.2, "1000 K": 44.6}, "isochoric_heat_capacity_J_per_K_mol_atoms": {"50 K": 3.5, "100 K": 9.1, "200 K": 14.0, "298 K": 16.6, "600 K": 21.0, "1000 K": 23.2}, "isochoric_specific_heat_at_298_K_J_per_g_K": 0.663, "mean_on_site_force_constant_N_per_m": {"Na": 50, "Eu": 215, "C": 887, "O": 384}, "rms_displacement_along_one_axis_at_298_K_Å": {"Na": 0.125, "Eu": 0.078, "C": 0.097, "O": 0.121}, "rms_displacement_along_one_axis_at_0_K_Å": {"Na": 0.068, "Eu": 0.033, "C": 0.054, "O": 0.066}, "rms_displacement_by_axis_at_298_K_Å": {"Na": {"a": 0.136, "b": 0.104, "c": 0.132}, "Eu": {"a": 0.079, "b": 0.073, "c": 0.08}, "C": {"a": 0.098, "b": 0.097, "c": 0.096}, "O": {"a": 0.125, "b": 0.113, "c": 0.124}}}, "structure": {"cell": {"a": 9.941, "b": 11.006, "c": 7.144}, "sites": [["Na", "4a", 0, 0, 0], ["Na", "4b", 0.25, 0.0164, 0.3189], ["Na", "4b", 0.25, 0.2936, 0.4327], ["Eu", "4b", 0.25, 0.2266, 0.9293], ["C", "4b", 0.25, 0.0105, 0.703], ["C", "8c", 0.0011, 0.2976, 0.7582], ["O", "4b", 0.25, 0.0076, 0.8858], ["O", "4b", 0.25, 0.1146, 0.6231], ["O", "4b", 0.25, 0.4118, 0.1094], ["O", "8c", 0.0098, 0.1984, 0.8507], ["O", "8c", 0.1101, 0.3584, 0.7273], ["O", "8c", 0.1127, 0.1624, 0.2011]], "relaxed_in": "r²SCAN", "starting_structure": "a measured one from the Crystallography Open Database"}, "ground_state": {"method": "r²SCAN", "program": "dft", "energy_above_hull_meV_per_atom": 0, "magnetic_order": "ferromagnetic", "kind_of_order_is_decided_in_this_method": false}, "notes_on_the_results": {"notes": ["For the interpolation, each force constant, apart from the dipoles' part, which is summed by Ewald's method, is shared among its pair's periodic images, with weights that fall as the seventh power of their distance, and the shares are then adjusted to meet Born and Huang's conditions of rotational invariance and zero stress. That leaves the modes at the superlattice's own wavevectors as they were calculated.", "The zone's boundary is listed only where a wave doubles the cell. The softest mode there has 38% of its kinetic energy on O, 35% on Eu and 18% on Na.", "The forces are those of its calculated ferromagnetic order at 0 K.", "The dispersion's lines are in the reciprocal axes of the conventional cell, and run from Γ up to the wave that doubles the primitive cell. A point with * is interpolated, which is least sure for the lowest branches, and can make a real mode imaginary, or an imaginary one real. At ζ = 0 the longitudinal modes have their shift for that direction. The moments make some equivalent directions unlike. Each line is only one of those, and its indices don't say which. Only the lowest and the highest modes are listed, and … stands for the rest.", "The remaining notes are on the crystal's structure and ground state.", "Its Eu has a moment of about 6 μB, which marks it as trivalent, or nearly so. The real trivalent ion has no moment in its ground state, since its orbital moment, which is left out here, cancels its spin. r²SCAN also puts its one empty majority-spin 4f level at or just above the Fermi level, which closes any real gap or makes it far too narrow.", "The magnetic order is undecided, since the lowest states are too close to rank with confidence.", "The gap depends on the order: in r²SCAN and on the same k-points, another state, with opposed spins and no net moment, has a gap that is 0.06 eV wider.", "A distortion to a lower symmetry shifts atoms by up to 0.04 Å, which is averaged out in the structure that is given."]}, "run_times": {"this_property": ["r²SCAN single point, 436 runs (spin-polarised): from 60 s (32 atoms, 192 k-points) to 9.0 min (64 atoms, 96 k-points) on 16 vCPUs, summing to 25 h.", "PBEsol+U single point, 3 runs (spin-polarised): from 31 s to 44 s (both of those: 64 atoms, 12 k-points) on 16 vCPUs (Intel Xeon), summing to 2.0 min.", "PBEsol+U search for the lowest filling of the orbitals (64 atoms, 9 k-points, spin-polarised, light settings): 7.2 min on 16 vCPUs (Intel Xeon).", "PBEsol+U relaxation, 2 runs (64 atoms, spin-polarised): 2.5 min (12 k-points, 8 steps) and 4.7 min (48 k-points, 2 steps) on 16 vCPUs (Intel Xeon).", "PBEsol+U single point with band energies, 2 runs (32 atoms, 96 k-points, spin-polarised): 56 s (bands at 71 k-points) and 84 s (bands at 20 k-points) on 16 vCPUs (Intel Xeon).", "PBEsol+U DFPT permittivity and Born charges with their ground state (32 atoms, 48 k-points, 4×4×4 k-mesh for the field's response in a reduced basis, spin-polarised): 5.5 min on 16 vCPUs (AMD EPYC).", "phonopy, phonon spectrum and thermal properties from given force constants (32 atoms): 29 s on 4 vCPUs (Intel Xeon).", "phonopy, phonon spectrum and thermal properties from given force constants (32 atoms): 1.7 min on 1 vCPU (Intel Xeon).", "phonopy, phonon density of states from given force constants (32 atoms): 29 s on 1 vCPU (Intel Xeon).", "phonopy, phonon dispersion from given force constants (32 atoms): 2 s on 1 vCPU (Intel Xeon).", "Together these used 408 vCPU-hours."]}}